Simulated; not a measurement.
{"formula": "SiC", "space_group": "F-43m", "property": "point defect", "of": {"defect": "Cr on Si's site"}, "method": {"name": "r²SCAN supercell at one k-point, searched from several starting structures in PBEsol, corrected for its size, and set against HSE06's band edges, with the energies of the states that are stable or nearly so from a larger supercell of 144 atoms", "program": "VASP 6.6.1, with our DFT code for the band edges and the permittivity, and pydefect 0.10.1 for the correction", "known_error": "Twenty-nine levels of Ti to Cu, nearly all in tetrahedral semiconductors, were 0.2 eV from measured ones on average, but both in gaps of over 3.5 eV were 0.8 too high; formation energies were 0.5 eV off for Schottky and Frenkel pairs, nearly all in halides, and a like calculation of neutral oxygen vacancies was 0.8 eV off; those tests had no larger supercell. This method failed a later check on 3d metals on a host atom's site, though it would have passed without the cases in Ge. It missed 8 of 35 measured levels, and we allowed at most a fifth. With each missed one put at a band edge, it was off by 19% of the gap on average, and a guess of mid-gap by 23%. That leaves out 10 more, which it hadn't been run for. Of the 19 in hosts other than Ge it missed 1, and was off by 10%, against that guess's 24%."}, "notes": ["The remaining notes are on the crystal's structure and ground state.", "The gap in r²SCAN is typically 20 to 30% too narrow, by our tests."], "caution": "Some of these results are doubtful; see the notes after them.", "values": {"host_band_gap_eV": 2.23, "stable_charges": [2, 1, 0], "transition_levels": [{"charges": "+2/+1", "above_valence_band_eV": 0.15, "below_conduction_band_eV": 2.08}, {"charges": "+1/0", "above_valence_band_eV": 0.59, "below_conduction_band_eV": 1.64}], "formation_energy_with_fermi_level_at_valence_band_top_eV": {"+2": 1.07, "+1": 1.22, "0": 1.81, "-1": 4.5}, "formation_energy_with_fermi_level_in_mid_gap_eV": 1.81, "growth_for_these_energies": {"favours_the_defect": "most", "chemical_potentials_from_elements_at_0_K_eV": {"Cr": -0.01, "Si": -0.6}, "in_equilibrium_with": ["elemental C", "solid Cr₃Si from the Materials Project"]}, "unpaired_electrons": {"+2": 0, "+1": 1, "0": 2}, "capture_of_a_carrier": {"charge_before": 1, "captures": "electron", "zero_phonon_line_eV": 1.64, "relaxation_energy_eV": 0.34, "mean_phonon_energy_meV": 93, "huang_rhys_factor": 3.7, "classical_barrier_to_nonradiative_capture_eV": 1.23, "emission_peak_if_radiative_eV": 1.3, "emission_width_at_300_K_eV": 0.43}}, "measured": ["Measured on SiC (6H, P63mc): defect level below the conduction band 0.54 eV (for Cr, donor).", "Measured on SiC (4H, P63mc): defect level below the conduction band 0.74 eV (for Cr, donor).", "Measured on SiC (4H, P63mc): defect level below the conduction band 0.74 eV (for Cr, donor, deeper level)."], "structure": {"cell": {"a": 4.356}, "sites": [["Si", "4a", 0, 0, 0], ["C", "4c", 0.25, 0.25, 0.25]], "relaxed_in": "r²SCAN", "starting_structure": "a measured one from the Crystallography Open Database"}, "ground_state": {"method": "r²SCAN", "program": "our DFT code", "energy_above_hull_meV_per_atom": 0, "magnetic_order": "none"}, "notes_on_the_results": {"notes": ["Charges from +2 to −4 were calculated, in a supercell of 72 atoms whose images lie 9.7 Å apart. There, at one mean-value k-point, away from Γ, VASP relaxed 34 defect structures with PBEsol, and then, with r²SCAN, the best at each charge that the defect held. A relaxation stops, often at its first step in the second functional, once it is predicted to gain under 4 meV more in the first or 8 meV in the second, and that gain is counted. One that runs out of steps may have up to 50 meV left. The size correction (after Kumagai and Oba) uses a static permittivity of 9.8.", "Aligned by the mean electrostatic potential, HSE06's valence-band top lies 0.50 eV below r²SCAN's, and its conduction-band bottom 0.01 eV above r²SCAN's, whose gap is 1.72 eV with the supercell's settings. Unless it is said below, a deep level stays put while those edges move, so its depth changes by that edge's shift.", "With r²SCAN, VASP also relaxed the states that are stable or nearly so in a larger supercell, of 144 atoms whose images lie 12.7 Å apart, and corrected them likewise. That changed their energies by −0.17 eV at +2, −0.06 eV at +1 and 0.00 eV at 0. The results include those changes, while the structures, the relaxation that follows a capture and any other state's energy are the first cell's. Counting from the valence-band top, the first cell alone gave (+2/+1) at 0.05 eV; (+1/0) at 0.53 eV. A still larger cell might move (+2/+1) by up to as much again, either way.", "No negative state was found to be stable in the gap (though the crossing (0/−1) lies only 0.46 eV inside the conduction band).", "At a charge of +2, it has 4 C at 1.86 Å, where Si had 4 C at 1.89 Å. At a charge of +1, with one unpaired electron and 79% of the atoms' spin on one Cr, it has 4 C at 1.89 Å, where Si had 4 C at 1.89 Å. At a charge of 0, with two unpaired electrons and 86% of the atoms' spin on one Cr, it has 4 C at 1.94 Å, where Si had 4 C at 1.89 Å.", "At a charge of +1 the defect can capture an electron from the conduction-band bottom, which frees 1.64 eV. The atoms then move, by 0.5 amu^½ Å in mass-weighted distance, and give 0.34 eV to phonons, so the emission peaks at 1.30 eV. Of that relaxation, 0.11 eV is the correction for the cell's size, mostly for the ions' polarisation beyond it. The motion and its forces are only those within the cell. By the forces that set off that motion, the phonons' mean energy is 93 meV, and so the Huang–Rhys factor is 3.7. That makes the band 0.42 eV wide at half its height in the cold, and 0.43 eV at 300 K. The two states' parabolas cross 1.2 eV up, which is the classical barrier to capture without light. Any error in HSE06's gap passes into these energies. Stiff modes rule the phonons' mean energy, so the Huang–Rhys factor is a lower bound. This isn't the light of a transition within Cr's own d or f shells, which wasn't calculated. In our tests in GaN, this method's emission peaks were 0.15 to 0.9 eV too low.", "Where Cr has a partly filled d or f shell, its levels are less sure, since r²SCAN misplaces such a shell. That near the valence-band top, and at so high a charge, (+2/+1) may not lie in the gap at all, given the error of the correction for the cell's size.", "With the Fermi level at the valence-band top, the formation energy is 7.67 eV at a charge of −2, 11.28 eV at −3 and 17.02 eV at −4. By these runs those charges are never stable, and in a larger cell the defect may not keep them.", "The level (+2/+1) lies inside r²SCAN's own valence band, and would leave the gap if it moved with that edge to HSE06's. Only the nearest neighbours are listed, so longer bonds may be left out.", "The functionals r²SCAN, HSE06 and DD-RSH-CAM disagree on whether this defect can turn positive (a donor level) or negative (an acceptor level): in r²SCAN it is stable at a charge of +2, +1 and 0; in HSE06 at +1 and 0; in DD-RSH-CAM at 0 and −1. A level counts here however deep it is, and needn't dope the crystal. The one level that can be compared is (+1/0): r²SCAN and HSE06 put it 26% and 8% of the way up their gaps, and differ by 18% of the gap. These results aren't independent: each hybrid starts from r²SCAN's structures and spins and tries no other charge, and r²SCAN takes HSE06's band edges.", "Across a series of dopants on Si's site in this crystal, r²SCAN, HSE06 and DD-RSH-CAM mostly agree on the trend of the levels that all three give as values. Among 16 dopants, 63 pairs of those levels have the same charges and lie at least 5% of the gap apart in some functional, and all three put 58 of these pairs in the same order. That leaves out any level that one of them doesn't settle, on which they may agree less. On whether a dopant can turn positive, negative, both or neither anywhere in the gap, they agree for 14 of the 20 whose stable charges all three give."]}, "run_times": {"this_property": ["Our DFT code, r²SCAN single point (2 atoms, 432 k-points): 3 s on 4 vCPUs (AMD EPYC).", "Our DFT code, HSE06 single point with band energies (2 atoms, 432 k-points, bands at 1 k-point): 4 s on 16 vCPUs (AMD EPYC).", "Our DFT code, r²SCAN single point with band energies (2 atoms, 10×10×10 k-mesh, bands at 4 k-points): 3 s on 4 vCPUs (AMD EPYC).", "Our DFT code, r²SCAN DFPT Γ-point phonons, permittivity and Born charges with their ground state (2 atoms, 432 k-points, further k-points of its own for the field's response): 5 s on 4 vCPUs (AMD EPYC).", "pydefect, finite-size charge corrections, 38 runs: 2 to 3 s each on 4 vCPUs, summing to 85 s.", "Its runs, timed or not, include those on the perfect crystal, and any on an element, but not those behind its hull of competing phases."]}}